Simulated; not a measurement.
{"formula": "CdZnS2", "space_group": "Pna2_1", "property": "point defect", "of": {"defect": "interstitial S"}, "method": {"name": "HSE06 supercell at one k-point, with the atoms held where r²SCAN left them after a search in PBEsol, and corrected for its size", "program": "VASP 6.6.1, with our DFT code for the band gap and the permittivities, and pydefect 0.10.1 for the correction"}, "notes": ["Charges from +4 to −2 were calculated, in a supercell of 48 atoms whose images lie 9.5 Å apart. There, at one mean-value k-point, away from Γ, VASP relaxed 23 defect structures with PBEsol, and then, with r²SCAN, the best at each charge that the defect held. A relaxation stops, often at its first step in the second functional, once it is predicted to gain under 4 meV more in the first or 8 meV in the second, and that gain is counted. One that runs out of steps may have up to 50 meV left. The size correction (after Kumagai and Oba) uses a static permittivity of 8.6 to 9.2 by axis.", "VASP then ran HSE06 on six of the defect's structures and on the perfect cell, with the atoms held. Those are the states that were stable in r²SCAN or might become so, and the hybrid hasn't tested any other charge. The valence-band top is the perfect cell's highest level, moved by r²SCAN's step from its k-point to the true top, and the gap of 2.7 eV is HSE06's by our DFT code.", "Each charge's spin was chosen at a k-point that splits degenerate levels, and in PBEsol unless another came close there, so a higher one may be the true one. Only its likeliest places were calculated, so a lower one may have been missed. Only the nearest neighbours are listed, so longer bonds may be left out.", "The remaining notes are on the crystal's structure and ground state.", "The gap in r²SCAN is typically 20 to 30% too narrow, by our tests."], "caution": "Some of these results are doubtful; see the notes after them.", "values": {"host_band_gap_eV": 2.69, "stable_charges": [2, 1, 0], "transition_levels": [{"charges": "+2/+1", "above_valence_band_eV": 0.48, "below_conduction_band_eV": 2.21}, {"charges": "+1/0", "above_valence_band_eV": 0.61, "below_conduction_band_eV": 2.08}]}, "structure": {"cell": {"a": 6.866, "b": 7.988, "c": 6.5}, "sites": [["Cd", "4a", 0.0876, 0.1235, 0], ["Zn", "4a", 0.0781, 0.6261, -0.0003], ["S", "4a", 0.0678, 0.6115, 0.6402], ["S", "4a", 0.097, 0.1386, 0.6083]], "relaxed_in": "r²SCAN", "starting_structure": "a calculated one from the Alexandria database"}, "ground_state": {"method": "r²SCAN", "program": "our DFT code", "energy_above_hull_meV_per_atom": 6, "magnetic_order": "none"}, "notes_on_the_results": {"notes": ["As the Fermi level rises through the gap, the defect's charge goes from +2 to +1, then 0. (+2/+1) lies 0.48 eV above the valence-band top and 2.21 eV below the conduction-band bottom. (+1/0) lies 0.61 eV above the valence-band top and 2.08 eV below the conduction-band bottom. No negative state was found to be stable in the gap (though the crossing (0/−2) lies only 0.05 eV inside the conduction band).", "Counting from the valence-band top, the study from r²SCAN's energies, in the same gap, has (+2/+1) at 0.27 eV; (+1/0) at 0.68 eV; (0/−2) at 2.64 eV.", "At a charge of 0, it has 1 S at 2.06 Å and 1 Cd at 2.49 Å, and one S atom has moved 1.0 Å away from it. At a charge of +1, with one unpaired electron and 76% of the atoms' spin on two S, it has 1 S at 2.00 Å, and one S atom has moved 1.0 Å away from it. At a charge of +2, it has 2 S at 2.07 to 2.10 Å, and one Zn atom has moved 0.7 Å away from it.", "The charge +1 is stable by only 0.07 eV, which is within this method's error, so it may not be stable at all. HSE06 often makes so wide a gap too narrow, by a few tenths of an eV or, in the widest, by over 2 eV, so levels may lie further from one edge or both than is given, and one just inside the true gap may be missed."], "on_the_method": {"known_error": "This sort of defect wasn't checked systematically, but donors' levels deeper than 0.1 eV were 0.3 eV from measured ones on average, and anion vacancies' 0.5 eV."}}, "run_times": {"this_property": ["Our DFT code, r²SCAN single point (16 atoms, 36 k-points): 22 s on 4 vCPUs (AMD EPYC).", "Our DFT code, HSE06 single point (16 atoms, 36 k-points): 91 s on 16 vCPUs (AMD EPYC).", "Our DFT code, r²SCAN single point with band energies (16 atoms, 54 k-points, bands at 4 k-points): 28 s on 4 vCPUs (AMD EPYC).", "Our DFT code, r²SCAN DFPT Γ-point phonons, permittivity and Born charges with their ground state (16 atoms, 48 k-points, 150-point k-mesh for the density and further k-points of its own for the field's response): 2.8 min on 16 vCPUs (AMD EPYC).", "pydefect, finite-size charge corrections, 36 runs: 2 to 3 s each on 4 vCPUs (AMD EPYC), summing to 82 s.", "Its runs, timed or not, include those on the perfect crystal, and the semilocal search for the defect's structures."]}}